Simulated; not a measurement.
{"formula": "Ta14Ni", "space_group": "P4_2/mnm", "property": "plasma frequency and Fermi velocity", "method": {"name": "r²SCAN", "program": "The DFT code and BoltzTraP2 26.3.1", "known_error": "In our tests on 28 metals, its plasma frequencies missed the measured ones by 13% in the median and were mostly too high, most of all in the magnets Fe and FeSn, at 1.7 and 2.6 times the measured."}, "notes": ["BoltzTraP2 interpolated the bands from 690 irreducible k-points. The sums over the Fermi surface are at 300 K, without spin–orbit coupling. The plasma frequency is Drude's, unscreened. All electrons are taken to have one mean free path λ, which isn't calculated. Correlations that make electrons heavier are left out."], "structure": {"cell": {"a": 10.07, "c": 5.283}, "sites": [["Ta", "4f", 0.3986, 0.3986, 0], ["Ta", "8i", 0.0637, 0.7465, 0], ["Ta", "8i", 0.1304, 0.4654, 0], ["Ta", "8j", 0.1846, 0.1846, 0.2521], ["Ni", "2a", 0, 0, 0]], "relaxed_in": "r²SCAN", "starting_structure": "a calculated one from the Open Quantum Materials Database"}, "values": {"plasma_frequency_eV": 1.89, "rms_fermi_velocity_1e5_m_per_s": 1.75, "resistivity_times_mean_free_path_1e-16_ohm_m2": 26.2, "lowest_plasma_frequency_eV": 1.72, "highest_plasma_frequency_eV": 1.96, "resistivity_times_mean_free_path_along_best_axis_1e-16_ohm_m2": 24.7, "resistivity_times_mean_free_path_along_worst_axis_1e-16_ohm_m2": 29.7}, "ground_state": {"method": "r²SCAN", "program": "dft", "energy_above_hull_meV_per_atom": 40, "magnetic_order": "none"}, "notes_on_the_results": {"notes": ["The plasma frequency is 1.96 eV in the ab plane and 1.72 along c, with a root mean square of 1.89. On their own k-mesh, these sums have 0.80 states per eV and atom at the Fermi level.", "The resistivity times λ is 24.7 × 10⁻¹⁶ Ω m² in the ab plane and 29.7 along c, with a harmonic mean of 26.2."]}, "run_times": {"this_property": ["r²SCAN single point with band energies, 10 runs (30 atoms, 80 k-points): from 21 s (bands at 54 k-points) to 4.3 min (bands at 320 k-points) on 16 vCPUs, summing to 23 min.", "BoltzTraP2, band interpolation and Boltzmann transport, 5 runs (30 atoms): from 4 s (16 bands, 27 irreducible k-points) to 14 s (17 bands, 690 irreducible k-points) on 4 vCPUs (AMD EPYC), summing to 31 s.", "Together these used 6.0 vCPU-hours."]}}